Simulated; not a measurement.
{"formula": "Sr2AgAl7", "space_group": "P-4m2", "property": "Bader charges", "method": {"name": "r²SCAN, with Bader's analysis of the density", "program": "our DFT code", "known_error": "In our tests on over 100 crystals, our DFT code's and VASP's mean charges of an element differed by 0.01 e in the median, and by about 0.3 e at most, in perchlorates, where our DFT code's match a calculation with all the electrons."}, "notes": ["Sites are numbered by element in the order of the structure's list, and are given only where an element's atoms differ by 0.05 e or more.", "A Bader charge is not an oxidation state: in a salt it's usually smaller, and in an alloy it also counts how the atoms share the space.", "Our own script averages the atoms' charges, and gives any maximum of the density on a bond between two like atoms of a non-metal or metalloid to those atoms.", "Electrons between the atoms, as in an electride, count as an atom's unless the density has a maximum there."], "caution": "The crystal's structure or ground state is in some doubt; see the notes after the results.", "structure": {"cell": {"a": 4.389, "c": 11.43}, "sites": [["Sr", "2g", 0, 0.5, 0.2485], ["Ag", "1a", 0, 0, 0], ["Al", "1b", 0.5, 0.5, 0], ["Al", "1c", 0.5, 0.5, 0.5], ["Al", "1d", 0, 0, 0.5], ["Al", "2g", 0, 0.5, 0.6373], ["Al", "2g", 0, 0.5, 0.8685]], "relaxed_in": "r²SCAN", "starting_structure": "a calculated one from the Alexandria database"}, "values": {"mean_charges_e": {"Sr": 1.33, "Ag": -1.28, "Al": -0.2}, "charges_of_unlike_sites_e": {"Al1": 0.1, "Al2": -0.13, "Al3": -0.13, "Al4": -0.74, "Al5": 0.14}, "mean_basin_volumes_Å3": {"Sr": 19.6, "Ag": 27.6, "Al": 21.9}}, "ground_state": {"method": "r²SCAN", "program": "our DFT code", "energy_above_hull_meV_per_atom": 19, "magnetic_order": "none"}, "notes_on_the_results": {"notes": ["The remaining notes are on the crystal's structure and ground state.", "The crystal lies 19 meV per atom above another structure of this formula, one built by analogy with a form of La₂CuAl₇, in space group P4mm."]}, "run_times": {"this_property": ["Our DFT code, r²SCAN single point with Bader charges (10 atoms, 384 k-points): 29 s on 4 vCPUs (AMD EPYC)."]}}